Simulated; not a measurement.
{"material": "amorphous SiO₂/largely crystalline HfO₂ with an oxide layer of 75% Ge and 25% Nb", "family": "dipole layers between amorphous silica and largely crystalline hafnia", "design": {"dopant": "Nb", "codopant": "Ge", "share": 75}, "added_cations_1e14_per_cm2": {"Ge": 5.44, "Nb": 1.81}, "method": "Learned potentials made this structure. NEP89 quenched the two films, and PET-MAD relaxed them, and then, with every mass set to 25 u, melted the middle of the stack at 5000 K, held it at 3200 K for 4.5 ps, cooled it to 1400 K in 9 ps and then to 100 K, and relaxed it. r²SCAN at 500 eV (PAW, Γ point, dipole correction) then relaxed it for up to 12 steps, towards 0.12 eV/Å. Atoms tagged 0 stayed where the potentials put them, and those tagged 2 moved as one body. The undoped stacks' and crystalline oxides' values were calculated beforehand in the DFT code, with the same PAW files. A threshold shift is the vacuum step of a blank, which is the same stack with a layer of HfO₂, less this stack's.", "check_against_measurements": "This method missed its check: for six elements, differences between mean shifts were 0.32 V off, where 0.25 was allowed and predicting no change gives 0.44. That supports a large change's direction, and not its size. The other quantities are unchecked. No measured shift was compared for Ge. No measured shift was compared for Nb.", "limits": "There is no silicon channel, gate metal or fixed charge, and the layer was put at the interface by hand. The potentials have no explicit long-range electrostatics. PET-MAD's energies favour large dipoles more than r²SCAN's do, so it probably exaggerates differences between layers. The slab's free faces can set its gap. The melt's height is fixed by an assumed volume for each oxide, which the added thickness mostly repeats.", "note": "This is one small glass. Its step scatters from glass to glass by 0.6 to 1.2 V, depending on the layer, so only the mean of many is a prediction. A state's shares are as the DFT code divides it among the atoms, and another division would give other shares.", "zero_of_the_shifts": "The blank only adds HfO₂ to HfO₂, which should shift nothing, yet its vacuum step lies 0.26 ± 0.05 V from that of the stack with no layer, for an unknown cause. So the zero of these shifts is unsure by about that much, and those from the blank were mostly more negative than the measured ones. This layer's mean shift is negative from the blank and positive from the stack with no layer, so the calculation doesn't show which way it moves a threshold.", "threshold_shift_of_all_cells_V": {"mean": -0.084, "standard_error": 0.078, "cells": 128, "mean_from_the_stack_with_no_layer": 0.18}, "r2SCAN": {"vacuum_step_hafnia_less_silica_eV": -2.295, "slab_gap_eV": 3.581, "highest_filled_state_shares": {"O": 0.94, "Si": 0.01, "Hf": 0.04, "Ge": 0.0, "Nb": 0.0}, "lowest_empty_state_shares": {"O": 0.33, "Si": 0.0, "Hf": 0.07, "Ge": 0.02, "Nb": 0.58}, "threshold_shift_V": 0.518, "largest_force_left_eV_per_angstrom": 0.109, "dopants": {"Ge": {"effective_coordination_number": 4.02, "oxygen_bond_angstrom": 1.762, "share_of_its_oxygens_on_Si": 0.38, "share_of_its_oxygens_on_Hf": 0.33}, "Nb": {"effective_coordination_number": 5.12, "oxygen_bond_angstrom": 1.939, "share_of_its_oxygens_on_Si": 0.18, "share_of_its_oxygens_on_Hf": 0.55}}, "Si_O_Si_bridges": 40, "oxygens_on_one_Si": 16, "O_O_bonds": 0}, "structure_from_the_learned_potentials": {"cell_angstrom": [10.5, 10.5, 30.0], "elements": "O O Si O Si Si Si O O O O Si O O O O O O O Si O Si O Si O Si Si O O Si O Si O O O O O Si O O Si O Si Si O O Si O O O O Si Si O O O Si O Si O O O O O O O O Si O Si Si O O O O O Hf O O Hf Hf Hf O O Hf O O O O O Hf O O Hf Hf Hf Hf O O O O O Hf O Hf O O O Hf O O O O O O O Hf Hf Hf Hf Hf O Hf Hf O O O O O O Hf O O Hf O O O Hf O O Hf O O O O O O Ge O O O Ge O O O O O O O Nb Ge O Ge O O Ge O Ge Nb", "tags": "1010111001001001011010101001001001000011101110100000010011100111011000101121211111112112222112121211112112212112222211111121211111112111122111111111111111111111111111111", "positions_angstrom": [[3.322, 1.07, 10.04], [4.858, 1.587, 7.826], [4.958, 6.824, 9.753], [4.294, 5.002, 6.905], [10.159, 4.038, 12.28], [2.727, 10.485, 11.077], [0.699, 8.143, 11.386], [9.667, 4.363, 6.309], [8.791, 8.791, 8.452], [9.739, 3.003, 13.469], [9.619, 6.216, 7.972], [8.195, 3.984, 6.93], [4.059, 5.994, 10.832], [8.882, 0.385, 5.358], [7.023, 5.058, 6.574], [1.227, 3.745, 11.888], [2.601, 3.229, 6.093], [0.374, 6.617, 14.846], [7.419, 2.037, 10.381], [2.325, 1.642, 6.194], [10.318, 8.162, 12.755], [7.65, 1.052, 6.204], [3.965, 9.481, 11.254], [9.894, 7.629, 8.709], [4.064, 7.425, 13.22], [5.708, 5.776, 7.162], [1.197, 8.036, 6.433], [2.138, 10.074, 18.35], [0.794, 8.129, 8.03], [0.125, 5.529, 6.879], [5.813, 7.84, 10.702], [8.999, 10.402, 8.458], [2.305, 1.253, 7.797], [6.509, 2.907, 13.138], [0.942, 1.291, 5.451], [7.701, 0.554, 7.756], [5.988, 5.991, 8.749], [3.509, 1.893, 8.704], [5.239, 1.214, 15.032], [4.266, 3.356, 11.944], [3.264, 6.512, 12.181], [0.524, 9.231, 5.58], [5.535, 9.216, 11.538], [9.761, 6.912, 13.658], [9.293, 3.821, 10.929], [8.339, 3.732, 8.527], [6.937, 4.482, 16.962], [3.242, 3.494, 8.713], [4.696, 9.592, 7.27], [5.389, 7.23, 6.5], [7.774, 2.646, 6.151], [4.857, 0.524, 6.569], [4.173, 8.086, 7.178], [6.648, 4.312, 10.786], [3.883, 7.493, 8.671], [3.593, 0.827, 5.585], [7.93, 3.534, 10.109], [1.384, 9.562, 10.916], [5.782, 4.033, 12.146], [1.544, 5.079, 7.539], [6.196, 0.616, 5.67], [9.157, 0.258, 10.014], [2.961, 5.276, 13.259], [10.183, 7.537, 10.283], [0.556, 6.672, 5.812], [6.633, 10.196, 10.88], [1.89, 7.093, 11.611], [10.387, 0.167, 5.938], [2.803, 8.039, 6.317], [2.924, 4.26, 7.308], [7.922, 0.651, 11.002], [10.269, 0.291, 7.548], [3.514, 4.655, 20.02], [8.55, 1.009, 21.882], [6.164, 4.53, 22.818], [0.57, 1.144, 20.426], [1.89, 6.276, 23.795], [5.044, 6.32, 21.362], [9.874, 6.286, 19.483], [7.547, 7.931, 16.078], [5.234, 5.654, 19.285], [3.166, 8.206, 17.89], [10.406, 2.94, 18.721], [7.178, 5.824, 20.119], [9.575, 1.027, 23.573], [10.101, 9.688, 18.904], [0.724, 4.435, 20.536], [6.163, 1.029, 22.826], [8.361, 2.777, 23.92], [3.219, 8.028, 23.757], [7.052, 6.282, 22.2], [3.069, 10.175, 14.585], [3.182, 6.442, 15.903], [1.89, 9.773, 23.799], [4.11, 8.084, 21.913], [7.053, 2.778, 22.201], [1.48, 9.796, 20.22], [8.359, 6.272, 23.916], [7.915, 2.719, 20.2], [7.922, 7.74, 18.026], [5.156, 2.787, 21.377], [8.487, 7.885, 21.768], [9.576, 4.528, 23.56], [0.714, 1.326, 16.437], [4.89, 6.069, 14.606], [3.215, 1.025, 23.746], [0.138, 2.77, 22.857], [4.816, 7.17, 18.214], [7.053, 9.779, 22.204], [8.592, 4.583, 21.817], [2.601, 6.326, 21.931], [8.358, 9.773, 23.926], [0.137, 6.275, 22.86], [0.137, 9.773, 22.868], [6.162, 8.029, 22.827], [0.85, 4.523, 24.633], [4.161, 4.484, 21.975], [4.22, 1.037, 21.933], [3.852, 0.97, 18.023], [8.971, 4.489, 19.67], [1.356, 6.343, 20.21], [1.894, 6.402, 18.276], [9.575, 8.028, 23.569], [8.92, 8.105, 19.661], [3.217, 4.529, 23.745], [0.477, 8.14, 20.646], [1.368, 8.268, 16.705], [2.646, 9.834, 21.941], [8.494, 0.632, 12.494], [9.241, 9.053, 16.069], [0.163, 9.909, 16.934], [5.114, 9.777, 21.356], [0.849, 1.028, 24.642], [8.959, 1.005, 19.772], [3.406, 1.119, 19.999], [8.484, 0.959, 17.843], [0.931, 4.389, 16.45], [1.888, 2.774, 23.793], [0.848, 8.022, 24.64], [7.802, 9.84, 20.241], [1.758, 2.803, 20.045], [2.464, 2.595, 18.06], [6.688, 9.902, 16.05], [2.677, 2.789, 21.914], [2.41, 1.021, 12.267], [5.522, 7.953, 15.324], [5.664, 9.546, 13.154], [1.989, 0.904, 13.949], [5.809, 5.391, 13.0], [9.845, 5.546, 12.776], [4.614, 4.072, 15.076], [7.209, 1.042, 16.65], [8.344, 1.21, 15.227], [8.316, 4.538, 17.787], [5.738, 1.321, 17.74], [4.132, 9.742, 16.945], [2.386, 2.606, 14.262], [6.664, 5.781, 16.008], [8.363, 7.206, 14.358], [4.965, 9.769, 14.904], [0.863, 2.84, 17.219], [3.006, 8.167, 19.986], [2.726, 3.577, 12.798], [0.317, 0.392, 14.079], [5.721, 4.293, 18.015], [9.32, 1.344, 13.839], [6.948, 3.053, 16.072], [5.761, 2.85, 14.722], [1.437, 6.248, 16.308]]}, "structure_after_r2SCAN": {"cell_angstrom": [10.5, 10.5, 30.0], "elements": "O O Si O Si Si Si O O O O Si O O O O O O O Si O Si O Si O Si Si O O Si O Si O O O O O Si O O Si O Si Si O O Si O O O O Si Si O O O Si O Si O O O O O O O O Si O Si Si O O O O O Hf O O Hf Hf Hf O O Hf O O O O O Hf O O Hf Hf Hf Hf O O O O O Hf O Hf O O O Hf O O O O O O O Hf Hf Hf Hf Hf O Hf Hf O O O O O O Hf O O Hf O O O Hf O O Hf O O O O O O Ge O O O Ge O O O O O O O Nb Ge O Ge O O Ge O Ge Nb", "tags": "1010111001001001011010101001001001000011101110100000010011100111011000101121211111112112222112121211112112212112222211111121211111112111122111111111111111111111111111111", "positions_angstrom": [[3.36, 1.091, 10.047], [4.858, 1.587, 7.826], [5.0, 6.865, 9.736], [4.294, 5.002, 6.905], [10.406, 4.045, 12.203], [2.796, 10.496, 11.076], [0.806, 8.141, 11.344], [9.667, 4.363, 6.309], [8.791, 8.791, 8.452], [10.043, 2.9, 13.307], [9.619, 6.216, 7.972], [8.195, 3.984, 6.93], [4.177, 6.034, 10.862], [8.882, 0.385, 5.358], [7.023, 5.058, 6.574], [1.476, 3.803, 11.79], [2.601, 3.229, 6.093], [0.738, 6.71, 14.784], [7.652, 2.112, 10.542], [2.325, 1.642, 6.194], [10.451, 8.177, 12.724], [7.65, 1.052, 6.204], [4.064, 9.541, 11.281], [9.894, 7.629, 8.709], [4.231, 7.474, 13.229], [5.708, 5.776, 7.162], [1.197, 8.036, 6.433], [2.548, 10.191, 18.247], [0.794, 8.129, 8.03], [0.125, 5.529, 6.879], [5.884, 7.921, 10.62], [8.999, 10.402, 8.458], [2.305, 1.253, 7.797], [6.782, 3.032, 13.106], [0.942, 1.291, 5.451], [7.701, 0.554, 7.756], [5.988, 5.991, 8.749], [3.509, 1.893, 8.704], [5.614, 1.318, 14.99], [4.496, 3.403, 11.942], [3.399, 6.563, 12.21], [0.524, 9.231, 5.58], [5.64, 9.274, 11.499], [10.033, 6.909, 13.664], [9.511, 3.938, 10.856], [8.339, 3.732, 8.527], [7.314, 4.581, 16.9], [3.242, 3.494, 8.713], [4.696, 9.592, 7.27], [5.389, 7.23, 6.5], [7.774, 2.646, 6.151], [4.857, 0.524, 6.569], [4.173, 8.086, 7.178], [6.834, 4.397, 10.76], [3.883, 7.493, 8.671], [3.593, 0.827, 5.585], [8.106, 3.591, 10.129], [1.476, 9.562, 10.87], [5.993, 4.115, 12.122], [1.544, 5.079, 7.539], [6.196, 0.616, 5.67], [9.239, 0.252, 10.003], [3.138, 5.315, 13.277], [10.258, 7.525, 10.274], [0.556, 6.672, 5.812], [6.732, 10.283, 10.872], [2.021, 7.13, 11.631], [10.387, 0.167, 5.938], [2.803, 8.039, 6.317], [2.924, 4.26, 7.308], [8.071, 0.662, 11.05], [10.269, 0.291, 7.548], [3.938, 4.746, 19.96], [9.0, 1.166, 21.802], [6.609, 4.672, 22.738], [1.025, 1.294, 20.383], [2.334, 6.418, 23.715], [5.477, 6.46, 21.283], [10.259, 6.454, 19.463], [7.852, 8.008, 16.093], [5.636, 5.752, 19.214], [3.566, 8.293, 17.817], [10.772, 3.034, 18.68], [7.572, 5.876, 20.059], [10.02, 1.169, 23.492], [10.529, 9.872, 18.796], [1.145, 4.584, 20.464], [6.608, 1.171, 22.745], [8.806, 2.919, 23.839], [3.664, 8.169, 23.676], [7.497, 6.424, 22.12], [3.374, 10.318, 14.639], [3.54, 6.548, 15.905], [2.335, 9.915, 23.718], [4.541, 8.226, 21.828], [7.498, 2.92, 22.12], [1.924, 9.97, 20.129], [8.804, 6.413, 23.835], [8.331, 2.877, 20.148], [8.246, 7.851, 18.047], [5.597, 2.921, 21.307], [8.925, 8.024, 21.68], [10.021, 4.67, 23.48], [1.144, 1.45, 16.381], [5.191, 6.178, 14.58], [3.66, 1.167, 23.666], [0.583, 2.911, 22.776], [5.218, 7.254, 18.131], [7.498, 9.921, 22.123], [9.044, 4.736, 21.748], [3.035, 6.473, 21.852], [8.803, 9.915, 23.846], [0.582, 6.417, 22.779], [0.582, 9.915, 22.788], [6.607, 8.171, 22.747], [1.295, 4.664, 24.552], [4.61, 4.62, 21.911], [4.661, 1.172, 21.855], [4.207, 1.091, 17.944], [9.349, 4.655, 19.584], [1.739, 6.505, 20.168], [2.255, 6.539, 18.237], [10.02, 8.169, 23.488], [9.354, 8.31, 19.576], [3.662, 4.671, 23.664], [0.91, 8.327, 20.578], [1.742, 8.371, 16.642], [3.091, 9.969, 21.868], [8.689, 0.506, 12.53], [9.567, 9.107, 16.094], [0.544, 10.005, 16.78], [5.56, 9.914, 21.277], [1.294, 1.17, 24.562], [9.409, 1.188, 19.686], [3.825, 1.226, 19.922], [8.794, 1.118, 17.821], [1.27, 4.518, 16.436], [2.333, 2.916, 23.713], [1.293, 8.164, 24.56], [8.246, 10.004, 20.183], [2.194, 2.975, 19.992], [2.844, 2.736, 18.003], [7.038, 9.988, 16.006], [3.127, 2.922, 21.845], [2.472, 1.018, 12.274], [5.848, 8.052, 15.276], [5.841, 9.575, 13.114], [2.233, 0.972, 13.985], [6.027, 5.491, 12.95], [10.1, 5.503, 12.844], [4.921, 4.183, 15.08], [7.55, 1.137, 16.598], [8.73, 1.306, 15.241], [8.714, 4.682, 17.693], [6.079, 1.448, 17.65], [4.543, 9.828, 16.899], [2.633, 2.677, 14.216], [6.969, 5.889, 15.994], [8.668, 7.202, 14.423], [5.292, 9.882, 14.895], [1.23, 2.958, 17.177], [3.444, 8.313, 19.908], [2.942, 3.644, 12.75], [0.586, 0.35, 14.184], [6.136, 4.366, 17.988], [9.595, 1.286, 13.784], [7.317, 3.177, 15.992], [6.074, 2.979, 14.7], [1.783, 6.367, 16.262]]}, "run_times": ["melt and quench of 2 cells with the learned potential PET-MAD, 64 runs (169 atoms): 3,325 to 6,371 s each on 4 vCPUs (AMD EPYC, Intel Xeon).", "r²SCAN relaxation, 128 runs (169 atoms): 109 to 1,990 s each on 16 vCPUs (AMD EPYC, Intel Xeon).", "HSE06 single point, 4 runs (169 atoms): 419 to 728 s each on 16 vCPUs (AMD EPYC, Intel Xeon)."]}